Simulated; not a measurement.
{"formula": "BaB2O4", "space_group": "Pbcn", "property": "band gap under pressure", "method": {"name": "r²SCAN, from cells of slightly less and more volume with the shape and atoms relaxed, at 0 K", "program": "dft", "known_error": "In our tests of r²SCAN on nine mostly stiff crystals without moments, the gap's dE/d ln V was on average 1.0 eV from the measured one and its dE/dP 7 meV per GPa, though a soft crystal's error per GPa can be many times that."}, "notes": ["The remaining notes are on the crystal's structure and ground state.", "The gap in r²SCAN is typically 20 to 30% too narrow, by our tests."], "values": {"gap_slope_with_pressure_meV_per_GPa": 96.4, "gap_slope_with_log_volume_eV": -5.02, "least_direct_gap_slope_with_log_volume_eV": -3.81, "hydrostatic_bulk_modulus_GPa": 52.1}, "measured": ["Measured on Ba3(B3O6)2 (β, R3): bulk modulus 60.6 GPa.", "Measured on Ba3B6O12 (phase not stated): bulk modulus 60.6 GPa."], "structure": {"cell": {"a": 12.502, "b": 4.415, "c": 7.155}, "sites": [["Ba", "4c", 0, 0.24, 0.25], ["B", "8d", 0.1964, 0.3296, 0.6181], ["O", "8d", 0.0962, 0.2404, 0.5898], ["O", "8d", 0.2143, 0.3559, 0.1369]], "relaxed_in": "r²SCAN", "starting_structure": "a guess, made by putting other elements into another crystal's structure, and relaxing or resizing it with learned potentials"}, "ground_state": {"method": "r²SCAN", "program": "dft", "energy_above_hull_meV_per_atom": 18, "band_gap_eV": 5.26, "magnetic_order": "none"}, "notes_on_the_results": {"notes": ["With 2% less and more volume (steps of 0.02 in ln V), and the shape and atoms relaxed, the pressure changes by +1.07 and −1.02 GPa, which is a bulk modulus of 52.1 GPa. Each 1% of volume changes a by 0.02%, b by 0.11% and c by 0.87%.", "The r²SCAN gap changes by +102 meV when squeezed and by −99 meV when stretched, so dE/d ln V is −5.02 eV and dE/dP is 96.4 meV per GPa.", "The least direct gap changes by +77 meV when squeezed and by −76 meV when stretched, so its dE/d ln V is −3.81 eV and its dE/dP is 73.2 meV per GPa.", "The remaining notes are on the crystal's structure and ground state.", "The crystal lies 18 meV per atom above another structure of this formula, one from our own calculations in space group P2_1/c.", "Another structure of this formula, a measured one (COD 2015570) in space group R3c, lies 9 meV per atom below the crystal."]}, "run_times": {"this_property": ["r²SCAN relaxation in a fixed cell, 6 runs (28 atoms, 96 k-points): from 13 s (3 steps) to 32 s (5 steps) on 16 vCPUs (AMD EPYC), summing to 1.8 min.", "r²SCAN single point with band energies, 3 runs (28 atoms, 30 k-points): from 7 s (bands at 39 k-points) to 9 s (bands at 28 k-points) on 16 vCPUs (AMD EPYC), summing to 24 s.", "Together these used 35 vCPU-minutes."]}}